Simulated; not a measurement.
{"series": "Ions by the loss of X from Si(iBu)X3, in the gas", "what_changes": "the ligand X", "about": "These values are gathered from the members' own records, and the series may have further members that aren't given here. A pair of members is compared in the methods that have both. The methods disagree on it if two put it in opposite orders, each by more than any stated margin, and it's otherwise too close to tell if one is within that margin. Signs are counted likewise. A percentage is null where the mean size is within the margin. Agreement between methods doesn't show that they're right.", "quantities": [{"quantity": "the threshold at 0 K of dissociative attachment, with the electron on what is lost, in eV", "methods_and_checks": ["A threshold is the least energy that an electron has to bring for the parts at rest, with no barrier or resonance calculated, and a negative one means that the step gives out energy. Single points in PySCF, in a triple-zeta basis with diffuse functions (quadruple zeta for CCSD(T)), on ωB97X-D3(BJ) structures, with a shared spin–orbit shift and, unless the value is vertical, zero-point energy. A member may never have been made. Each ion has the lowest form that any start reached. Other isomers weren't searched for, and may lie lower. Thresholds of attachment aren't checked against measurements."], "members": [{"member": "e⁻ + SiH3(iBu) → SiH2(iBu) + H⁻ (X = H)", "ωB97M-V": 3.19, "PBE0-D3(BJ)": 3.12, "r²SCAN-D4": 3.04, "B2GP-PLYP-D3(BJ)": 3.32, "CCSD(T)": 3.2}, {"member": "e⁻ + SiMe3(iBu) → SiMe2(iBu) + CH3⁻ (X = Me)", "ωB97M-V": 3.95, "PBE0-D3(BJ)": 3.82, "r²SCAN-D4": 3.71, "B2GP-PLYP-D3(BJ)": 3.86, "CCSD(T)": 3.85}, {"member": "e⁻ + Si(iBu)F3 → Si(iBu)F2 + F⁻ (X = F)", "ωB97M-V": 3.74, "PBE0-D3(BJ)": 3.55, "r²SCAN-D4": 3.6, "B2GP-PLYP-D3(BJ)": 3.64, "CCSD(T)": 3.78}, {"member": "e⁻ + Si(iBu)Cl3 → Si(iBu)Cl2 + Cl⁻ (X = Cl)", "ωB97M-V": 1.27, "PBE0-D3(BJ)": 1.13, "r²SCAN-D4": 1.07, "B2GP-PLYP-D3(BJ)": 1.19, "CCSD(T)": 1.25}], "agreement": {"margin": 0.05, "all methods": {"on_each_member's_sign": {"agree": 4, "disagree": 0}, "on_each_pair's_order": {"agree": 6, "disagree": 0}}, "PBE0-D3(BJ) against ωB97M-V": {"on_each_member's_sign": {"agree": 4, "disagree": 0}, "on_each_pair's_order": {"agree": 6, "disagree": 0}, "mean_difference": -0.133, "mean_absolute_difference_as_percent_of_the_mean_size": 4.4, "mean_absolute_difference_in_changes_between_members_as_percent_of_their_mean_size": 4.3}, "r²SCAN-D4 against ωB97M-V": {"on_each_member's_sign": {"agree": 4, "disagree": 0}, "on_each_pair's_order": {"agree": 6, "disagree": 0}, "mean_difference": -0.183, "mean_absolute_difference_as_percent_of_the_mean_size": 6.0, "mean_absolute_difference_in_changes_between_members_as_percent_of_their_mean_size": 4.1}, "B2GP-PLYP-D3(BJ) against ωB97M-V": {"on_each_member's_sign": {"agree": 4, "disagree": 0}, "on_each_pair's_order": {"agree": 6, "disagree": 0}, "mean_difference": -0.035, "mean_absolute_difference_as_percent_of_the_mean_size": 3.3, "mean_absolute_difference_in_changes_between_members_as_percent_of_their_mean_size": 8.1}, "CCSD(T) against ωB97M-V": {"on_each_member's_sign": {"agree": 4, "disagree": 0}, "on_each_pair's_order": {"agree": 6, "disagree": 0}, "mean_difference": -0.0175, "mean_absolute_difference_as_percent_of_the_mean_size": 1.4, "mean_absolute_difference_in_changes_between_members_as_percent_of_their_mean_size": 5.2}}}, {"quantity": "the threshold at 0 K of dissociative ionisation, in eV", "methods_and_checks": ["A threshold is the least energy that an electron has to bring for the parts at rest, with no barrier or resonance calculated, and a negative one means that the step gives out energy. Single points in PySCF, in a triple-zeta basis with diffuse functions (quadruple zeta for CCSD(T)), on ωB97X-D3(BJ) structures, with a shared spin–orbit shift and, unless the value is vertical, zero-point energy. A member may never have been made. Each ion has the lowest form that any start reached. Other isomers weren't searched for, and may lie lower. The check that follows covers only the members that are marked as within it. On 16 measured thresholds of dissociative ionisation (of halomethanes, three hydrides and three carbonyls), ωB97M-V is off by a mean of 0.25 eV (2.1%), which passes the limit of 3% that was set beforehand, as do its trends."], "members": [{"member": "e⁻ + SiH3(iBu) → SiH2(iBu)⁺ + H + 2 e⁻ (X = H)", "ωB97M-V": 10.58, "PBE0-D3(BJ)": 10.47, "r²SCAN-D4": 10.54, "B2GP-PLYP-D3(BJ)": 10.56, "CCSD(T)": 10.7}, {"member": "e⁻ + SiMe3(iBu) → SiMe2(iBu)⁺ + CH3 + 2 e⁻ (X = Me)", "ωB97M-V": 9.78, "PBE0-D3(BJ)": 9.7, "r²SCAN-D4": 9.6, "B2GP-PLYP-D3(BJ)": 9.74, "CCSD(T)": 9.91}, {"member": "e⁻ + Si(iBu)F3 → Si(iBu)F2⁺ + F + 2 e⁻ (X = F)", "ωB97M-V": 13.97, "PBE0-D3(BJ)": 13.82, "r²SCAN-D4": 13.98, "B2GP-PLYP-D3(BJ)": 14.05, "CCSD(T)": 14.17}, {"member": "e⁻ + Si(iBu)Cl3 → Si(iBu)Cl2⁺ + Cl + 2 e⁻ (X = Cl)", "ωB97M-V": 11.65, "PBE0-D3(BJ)": 11.61, "r²SCAN-D4": 11.65, "B2GP-PLYP-D3(BJ)": 11.61, "CCSD(T)": 11.72}], "agreement": {"margin": 0.05, "all methods": {"on_each_member's_sign": {"agree": 4, "disagree": 0}, "on_each_pair's_order": {"agree": 6, "disagree": 0}}, "PBE0-D3(BJ) against ωB97M-V": {"on_each_member's_sign": {"agree": 4, "disagree": 0}, "on_each_pair's_order": {"agree": 6, "disagree": 0}, "mean_difference": -0.095, "mean_absolute_difference_as_percent_of_the_mean_size": 0.8, "mean_absolute_difference_in_changes_between_members_as_percent_of_their_mean_size": 2.6}, "r²SCAN-D4 against ωB97M-V": {"on_each_member's_sign": {"agree": 4, "disagree": 0}, "on_each_pair's_order": {"agree": 6, "disagree": 0}, "mean_difference": -0.0525, "mean_absolute_difference_as_percent_of_the_mean_size": 0.5, "mean_absolute_difference_in_changes_between_members_as_percent_of_their_mean_size": 4.5}, "B2GP-PLYP-D3(BJ) against ωB97M-V": {"on_each_member's_sign": {"agree": 4, "disagree": 0}, "on_each_pair's_order": {"agree": 6, "disagree": 0}, "mean_difference": -0.005, "mean_absolute_difference_as_percent_of_the_mean_size": 0.4, "mean_absolute_difference_in_changes_between_members_as_percent_of_their_mean_size": 2.8}, "CCSD(T) against ωB97M-V": {"on_each_member's_sign": {"agree": 4, "disagree": 0}, "on_each_pair's_order": {"agree": 6, "disagree": 0}, "mean_difference": 0.13, "mean_absolute_difference_as_percent_of_the_mean_size": 1.1, "mean_absolute_difference_in_changes_between_members_as_percent_of_their_mean_size": 2.9}}}, {"quantity": "the threshold at 0 K of dissociative attachment, with the electron on what remains, in eV", "methods_and_checks": ["A threshold is the least energy that an electron has to bring for the parts at rest, with no barrier or resonance calculated, and a negative one means that the step gives out energy. Single points in PySCF, in a triple-zeta basis with diffuse functions (quadruple zeta for CCSD(T)), on ωB97X-D3(BJ) structures, with a shared spin–orbit shift and, unless the value is vertical, zero-point energy. A member may never have been made. Each ion has the lowest form that any start reached. Other isomers weren't searched for, and may lie lower. Thresholds of attachment aren't checked against measurements."], "members": [{"member": "e⁻ + SiH3(iBu) → SiH2(iBu)⁻ + H (X = H)", "ωB97M-V": 2.64, "PBE0-D3(BJ)": 2.57, "r²SCAN-D4": 2.61, "B2GP-PLYP-D3(BJ)": 2.71, "CCSD(T)": 2.65}, {"member": "e⁻ + SiMe3(iBu) → SiMe2(iBu)⁻ + CH3 (X = Me)", "ωB97M-V": 2.98, "PBE0-D3(BJ)": 2.94, "r²SCAN-D4": 2.79, "B2GP-PLYP-D3(BJ)": 2.95, "CCSD(T)": 2.89}, {"member": "e⁻ + Si(iBu)F3 → Si(iBu)F2⁻ + F (X = F)", "ωB97M-V": 5.28, "PBE0-D3(BJ)": 5.23, "r²SCAN-D4": 5.41, "B2GP-PLYP-D3(BJ)": 5.4, "CCSD(T)": 5.4}, {"member": "e⁻ + Si(iBu)Cl3 → Si(iBu)Cl2⁻ + Cl (X = Cl)", "ωB97M-V": 2.54, "PBE0-D3(BJ)": 2.58, "r²SCAN-D4": 2.64, "B2GP-PLYP-D3(BJ)": 2.56, "CCSD(T)": 2.52}], "agreement": {"margin": 0.05, "all methods": {"on_each_member's_sign": {"agree": 4, "disagree": 0}, "on_each_pair's_order": {"agree": 5, "disagree": 0, "too_close_to_tell": 1}}, "PBE0-D3(BJ) against ωB97M-V": {"on_each_member's_sign": {"agree": 4, "disagree": 0}, "on_each_pair's_order": {"agree": 5, "disagree": 0, "too_close_to_tell": 1}, "mean_difference": -0.03, "mean_absolute_difference_as_percent_of_the_mean_size": 1.5, "mean_absolute_difference_in_changes_between_members_as_percent_of_their_mean_size": 4.0}, "r²SCAN-D4 against ωB97M-V": {"on_each_member's_sign": {"agree": 4, "disagree": 0}, "on_each_pair's_order": {"agree": 5, "disagree": 0, "too_close_to_tell": 1}, "mean_difference": 0.0025, "mean_absolute_difference_as_percent_of_the_mean_size": 3.3, "mean_absolute_difference_in_changes_between_members_as_percent_of_their_mean_size": 12.7}, "B2GP-PLYP-D3(BJ) against ωB97M-V": {"on_each_member's_sign": {"agree": 4, "disagree": 0}, "on_each_pair's_order": {"agree": 6, "disagree": 0}, "mean_difference": 0.045, "mean_absolute_difference_as_percent_of_the_mean_size": 1.8, "mean_absolute_difference_in_changes_between_members_as_percent_of_their_mean_size": 5.8}, "CCSD(T) against ωB97M-V": {"on_each_member's_sign": {"agree": 4, "disagree": 0}, "on_each_pair's_order": {"agree": 6, "disagree": 0}, "mean_difference": 0.005, "mean_absolute_difference_as_percent_of_the_mean_size": 1.8, "mean_absolute_difference_in_changes_between_members_as_percent_of_their_mean_size": 7.7}}}]}